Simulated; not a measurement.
{"series": "The ions of BH₃₋ₙ(tBu)ₙ, in the gas", "what_changes": "the number of H ligands that tBu replaces, n", "about": "These values are gathered from the members' own records, and the series may have further members that aren't given here. A pair of members is compared in the methods that have both. The methods disagree on it if two put it in opposite orders, each by more than any stated margin, and it's otherwise too close to tell if one is within that margin. Signs are counted likewise. A percentage is null where the mean size is within the margin. Agreement between methods doesn't show that they're right.", "quantities": [{"quantity": "the vertical ionisation energy, in eV", "methods_and_checks": ["Single points in PySCF, in a triple-zeta basis with diffuse functions (quadruple zeta for CCSD(T)), on ωB97X-D3(BJ) structures, with a shared spin–orbit shift and, unless the value is vertical, zero-point energy. A member may never have been made. The check that follows covers only the members that are marked as within it. On 58 measured vertical ionisation energies of main-group molecules (all closed-shell, and mostly halides, hydrides and organics), ωB97M-V is off by a mean of 0.14 eV (1.3%), which passes the limit of 3% that was set beforehand, as do its trends."], "members": [{"member": "BH3", "note": "It's within the check.", "ωB97M-V": 13.18, "PBE0-D3(BJ)": 13.02, "r²SCAN-D4": 12.94, "B2GP-PLYP-D3(BJ)": 13.15, "CCSD(T)": 13.29}, {"member": "BH2(tBu)", "note": "It's within the check.", "ωB97M-V": 10.34, "PBE0-D3(BJ)": 10.1, "r²SCAN-D4": 9.94, "B2GP-PLYP-D3(BJ)": 10.32, "CCSD(T)": 10.47}, {"member": "BH(tBu)2", "note": "It's within the check.", "ωB97M-V": 9.56, "PBE0-D3(BJ)": 9.21, "r²SCAN-D4": 8.95, "B2GP-PLYP-D3(BJ)": 9.46, "CCSD(T)": 9.67}], "agreement": {"margin": 0.05, "all methods": {"on_each_member's_sign": {"agree": 3, "disagree": 0}, "on_each_pair's_order": {"agree": 3, "disagree": 0}}, "PBE0-D3(BJ) against ωB97M-V": {"on_each_member's_sign": {"agree": 3, "disagree": 0}, "on_each_pair's_order": {"agree": 3, "disagree": 0}, "mean_difference": -0.25, "mean_absolute_difference_as_percent_of_the_mean_size": 2.3, "mean_absolute_difference_in_changes_between_members_as_percent_of_their_mean_size": 5.2}, "r²SCAN-D4 against ωB97M-V": {"on_each_member's_sign": {"agree": 3, "disagree": 0}, "on_each_pair's_order": {"agree": 3, "disagree": 0}, "mean_difference": -0.417, "mean_absolute_difference_as_percent_of_the_mean_size": 3.8, "mean_absolute_difference_in_changes_between_members_as_percent_of_their_mean_size": 10.2}, "B2GP-PLYP-D3(BJ) against ωB97M-V": {"on_each_member's_sign": {"agree": 3, "disagree": 0}, "on_each_pair's_order": {"agree": 3, "disagree": 0}, "mean_difference": -0.05, "mean_absolute_difference_as_percent_of_the_mean_size": 0.5, "mean_absolute_difference_in_changes_between_members_as_percent_of_their_mean_size": 2.2}, "CCSD(T) against ωB97M-V": {"on_each_member's_sign": {"agree": 3, "disagree": 0}, "on_each_pair's_order": {"agree": 3, "disagree": 0}, "mean_difference": 0.117, "mean_absolute_difference_as_percent_of_the_mean_size": 1.1, "mean_absolute_difference_in_changes_between_members_as_percent_of_their_mean_size": 0.6}}}, {"quantity": "the adiabatic ionisation energy, in eV", "methods_and_checks": ["Single points in PySCF, in a triple-zeta basis with diffuse functions (quadruple zeta for CCSD(T)), on ωB97X-D3(BJ) structures, with a shared spin–orbit shift and, unless the value is vertical, zero-point energy. A member may never have been made. Each ion has the lowest form that any start reached. Other isomers weren't searched for, and may lie lower. The check that follows covers only the members that are marked as within it. On 34 measured adiabatic ionisation energies of main-group molecules (mostly small hydrides, halides and alkyls, and none of Ga, In, Sn or Zn), ωB97M-V is off by a mean of 0.16 eV (1.6%), which passes the limit of 3% that was set beforehand, as do its trends."], "members": [{"member": "BH3", "note": "It's within the check.", "ωB97M-V": 11.87, "PBE0-D3(BJ)": 11.75, "r²SCAN-D4": 11.71, "B2GP-PLYP-D3(BJ)": 11.86, "CCSD(T)": 11.98}, {"member": "BH2(tBu)", "note": "BH2(tBu)⁺ has 1 new B–C contact at a bonding distance (1.83 Å). So this value isn't comparable with an intact ion's.", "ωB97M-V": 9.11, "PBE0-D3(BJ)": 8.85, "r²SCAN-D4": 8.76, "B2GP-PLYP-D3(BJ)": 9.14, "CCSD(T)": 9.24}, {"member": "BH(tBu)2", "note": "It's within the check.", "ωB97M-V": 8.8, "PBE0-D3(BJ)": 8.53, "r²SCAN-D4": 8.41, "B2GP-PLYP-D3(BJ)": 8.81, "CCSD(T)": 8.93}], "agreement": {"margin": 0.05, "all methods": {"on_each_member's_sign": {"agree": 3, "disagree": 0}, "on_each_pair's_order": {"agree": 3, "disagree": 0}}, "PBE0-D3(BJ) against ωB97M-V": {"on_each_member's_sign": {"agree": 3, "disagree": 0}, "on_each_pair's_order": {"agree": 3, "disagree": 0}, "mean_difference": -0.217, "mean_absolute_difference_as_percent_of_the_mean_size": 2.2, "mean_absolute_difference_in_changes_between_members_as_percent_of_their_mean_size": 4.9}, "r²SCAN-D4 against ωB97M-V": {"on_each_member's_sign": {"agree": 3, "disagree": 0}, "on_each_pair's_order": {"agree": 3, "disagree": 0}, "mean_difference": -0.3, "mean_absolute_difference_as_percent_of_the_mean_size": 3.0, "mean_absolute_difference_in_changes_between_members_as_percent_of_their_mean_size": 7.5}, "B2GP-PLYP-D3(BJ) against ωB97M-V": {"on_each_member's_sign": {"agree": 3, "disagree": 0}, "on_each_pair's_order": {"agree": 3, "disagree": 0}, "mean_difference": 0.01, "mean_absolute_difference_as_percent_of_the_mean_size": 0.2, "mean_absolute_difference_in_changes_between_members_as_percent_of_their_mean_size": 1.3}, "CCSD(T) against ωB97M-V": {"on_each_member's_sign": {"agree": 3, "disagree": 0}, "on_each_pair's_order": {"agree": 3, "disagree": 0}, "mean_difference": 0.123, "mean_absolute_difference_as_percent_of_the_mean_size": 1.2, "mean_absolute_difference_in_changes_between_members_as_percent_of_their_mean_size": 0.7}}}, {"quantity": "the peak of the total cross section for ionisation by electrons, in Å²", "methods_and_checks": ["The binary-encounter-Bethe (BEB) model, on PySCF's Hartree–Fock orbitals with its threshold moved to DFT's ionisation energy, or on G₀W₀'s levels from ωB97X-D3(BJ). Both have core potentials beyond Ne. On 13 measured peak cross sections of main-group molecules (etchants, CO2 and halides of Si, Ga, Ge and Sn), BEB on Hartree–Fock's levels is off by a mean of 1.54 Å² (20.6%), and it misses the limits that were set beforehand (20% in values, 50% in their differences, and 85% of those with the right sign). On those 13, BEB on G₀W₀'s levels is off by 22.7%, and misses the limits too. On 7 more (alcohols, oxides of nitrogen and C2H2), which are too few to judge, the two are off by 12.5% and 20.6%, or 16.1% and 19.5% with a rough value for SiMe4."], "members": [{"member": "BH3", "BEB on Hartree–Fock's levels": 3.24, "BEB on G₀W₀'s levels": 3.23}, {"member": "BH2(tBu)", "BEB on Hartree–Fock's levels": 13.3, "BEB on G₀W₀'s levels": 14.5}, {"member": "BH(tBu)2", "BEB on Hartree–Fock's levels": 23.4, "BEB on G₀W₀'s levels": 26.3}], "agreement": {"BEB on G₀W₀'s levels against BEB on Hartree–Fock's levels": {"on_each_member's_sign": {"agree": 3, "disagree": 0}, "on_each_pair's_order": {"agree": 3, "disagree": 0}, "mean_difference": 1.36, "mean_absolute_difference_as_percent_of_the_mean_size": 10.3, "mean_absolute_difference_in_changes_between_members_as_percent_of_their_mean_size": 14.4}}}, {"quantity": "the mean static electronic polarisability, in Å³", "methods_and_checks": ["ωB97M-V without its VV10 term, in PySCF, with all electrons in x2c-TZVPPall and diffuse functions. The polarisability is the electronic part alone, from the dipole in small static fields. The check that follows covers only the members that are marked as within it. On 16 measured polarisabilities (of hydrides, halides, three metallocenes and OsO4), ωB97M-V is off by a mean of 0.31 Å³ (3.6%), which passes the limit of 6% that was set beforehand, as do its trends."], "members": [{"member": "BH3", "ωB97M-V": 2.6}, {"member": "BH2(tBu)", "ωB97M-V": 9.92}, {"member": "BH(tBu)2", "ωB97M-V": 17.1}]}]}